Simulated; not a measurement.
{"formula": "Cs2AgSbCl6", "space_group": "Fm-3m", "property": "dielectric response", "method": {"name": "r²SCAN perturbation theory for the field, and r²SCAN+rVV10 finite displacements for the vibrations, at 0 K", "program": "dft", "known_error": "In our tests against measurements, in r²SCAN, electronic permittivities under 5, in transition metals' compounds, were typically 10% off (4 crystals), and static ones under 20 were 4% off (85, mostly measured at room temperature)."}, "notes": ["The indices and the reflectance, at normal incidence, hold well below the gap and above the vibrations, and the polarisability is by Clausius and Mossotti's relation.", "Tensors have x along a and y in the plane of a and b, and a Born tensor is that of the atom at its site's listed position, with a row for each direction of the field.", "The listed frequencies are harmonic, at Γ and transverse, with each degenerate set given once. Stability away from Γ wasn't calculated.", "The values leave out spin–orbit coupling.", "The remaining notes are on the crystal's structure and ground state.", "r²SCAN+rVV10 puts Cu's and Ag's filled d levels too high, so such a compound's gap is typically 1 to 2 eV too narrow, and can close."], "values": {"static_permittivity": 10.5, "electronic_permittivity": 4.21, "ionic_permittivity": 6.33, "refractive_index": 2.05, "principal_refractive_indices": [2.051, 2.051, 2.051], "birefringence": 0.0, "reflectance_below_the_gap": 0.119, "electronic_polarisability_Å3_per_formula_unit": 36.9, "static_permittivity_tensor": [[10.5, 0, 0], [0, 10.5, 0], [0, 0, 10.5]], "electronic_permittivity_tensor": [[4.21, 0, 0], [0, 4.21, 0], [0, 0, 4.21]], "born_charges_e": [{"site": "Cs", "mean": 1.32}, {"site": "Ag", "mean": 1.62}, {"site": "Sb", "mean": 4.86}, {"site": "Cl", "mean": -1.52, "tensor": [[-3.1, 0, 0], [0, -0.73, 0], [0, 0, -0.73]]}], "infrared_active_frequencies_cm-1": [50, 84, 129, 196], "permittivity_that_each_adds": [1.0, 2.12, 0.07, 3.15], "other_optical_frequencies_cm-1": [31, 46, 81, 117, 209, 279], "highest_polar_longitudinal_frequency_cm-1": 263}, "measured": ["Measured: highest zone-centre phonon 288 cm⁻¹ (powder, Raman)."], "structure": {"cell": {"a": 10.616}, "sites": [["Cs", "8c", 0.25, 0.25, 0.25], ["Ag", "4a", 0, 0, 0], ["Sb", "4b", 0.5, 0.5, 0.5], ["Cl", "24e", 0.2512, 0, 0]], "relaxed_in": "r²SCAN+rVV10", "starting_structure": "a measured one from the Crystallography Open Database"}, "ground_state": {"method": "r²SCAN+rVV10", "program": "dft", "energy_above_hull_meV_per_atom": 0, "magnetic_order": "none"}, "notes_on_the_results": {"notes": ["Of the 6.33 that the ions add to the mean permittivity, 3.15 comes from the vibration at 196 cm⁻¹ (kinetic energy 73% Cl and 26% Sb), 2.12 from that at 84 cm⁻¹ (61% Cl and 34% Ag) and 1.00 from that at 50 cm⁻¹ (57% Cs, 23% Ag and 12% Sb). The polar vibrations' mean frequency, weighted by what each adds and taken over inverse squares, is 90 cm⁻¹.", "The lowest optical vibration's kinetic energy is 100% Cl, and the highest one's 100% Cl.", "The structure's symmetry forbids piezoelectricity."]}, "run_times": {"this_property": ["r²SCAN+rVV10 finite-difference Γ-point phonons with their ground state (10 atoms, 4×4×4 k-mesh): 27 s on 16 vCPUs (AMD EPYC).", "r²SCAN DFPT permittivity and Born charges with their ground state (10 atoms, 4×4×4 k-mesh, further k-points of its own for the field's response): 11 s on 16 vCPUs (AMD EPYC).", "Together these used 10 vCPU-minutes."]}}